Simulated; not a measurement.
{"property": "formation energy and charge levels of a defect in a 2D semiconductor or insulator", "host": "monolayer h-BN (honeycomb)", "formula": "BN", "defect": "K on a site of B", "symbol": "K_B", "series": ["Atoms on a site of B, in monolayer h-BN, with what is put in changing", "Monolayers with K on the site of a cation, with the host changing"], "method": "Plane-wave PAW DFT in our DFT code, on a free-standing monolayer that repeats only in its plane, with no symmetry and no vibrations. r²SCAN+rVV10 made 76 rough relaxations in a cell of 50 sites at one k-point, from different sites, remade bonds, random moves and net spins, and from the lowest neutral shapes among 120 relaxations in a learned potential. The search had no starts from the learned potential PET-MAD. In 3,051 other cases its starts gave a neutral form over 0.1 eV (4% of a typical gap) below the other first starts' in 1.0%, and such a form of another defect in 2.4%. That test covered only neutral states. r²SCAN+rVV10 relaxed the lowest few at each charge in the main cell of 162 sites at Γ, and HSE06, which has no dispersion here, relaxed the lowest few of those, and each charge's shape at the next. r²SCAN+rVV10 also tried HSE06's lowest. rev-vdW-DF2 relaxed only r²SCAN+rVV10's lowest, or failing that HSE06's. Each of these three functionals has its own lattice, which is held. Forces were brought under 0.025 eV/Å. The charges from −2 to +2 were tried. The screened hybrid is a single point on HSE06's structure. It is r²SCAN with a share of exact exchange that follows the sheet's calculated screening, from 18% at short range to 100% at long range. Spin–orbit coupling is only in the values that name it, which are single points with any moment along the normal. Each listed charge's lowest state in the main cell was tested by our DFT code's search for lower electronic states. A charged cell is corrected to a lone defect by our own form of the dielectric-slab correction (after Komsa and others, Phys. Rev. X 4, 031044), with r²SCAN+rVV10's static polarisabilities and the far atoms' potentials.", "lab_check_and_known_error": "This kind missed its lab check for levels, sites and ionisation energies, and passed it for the type of doping. The levels were measured by tunnelling in Mo and W dichalcogenides on substrates, while these sheets are free, and are themselves uncertain by 0.1 to 0.35 eV. With spin–orbit shifts added, HSE06's one-electron levels missed 21 measured depths by 0.30 eV on average (14% of the gap, against a mark of 10%), mostly by being shallower, and ordered 87% of clearly different pairs rightly. Its charge transition levels missed 12 by 0.29 eV (15%), the screened hybrid's by 0.27 (14%), and both ordered only 55% rightly. HSE06 had the measured type of doping in 24 of 26 cases, and the site, shape or spin in 10 of 14, some of them measured on thicker crystals, and two hosts' ionisation energies missed by 3% on average. Before doubtful measurements were set aside those were 25 of 29, 10 of 15 and, for three hosts, 6%. No formation energy was checked against a measurement. In r²SCAN+rVV10, and mostly in Mo and W dichalcogenides, a cell about twice as large moved formation energies and levels by 0.02 eV on average (under 1% of the mean energy or gap), though a shallow carrier's can move by 0.2. In that functional VASP repeated 49 formation energies to 0.02 eV on average (0.7% of their mean size), and 99 levels to under 0.01 eV (0.3% of the gap). In 59 cases from across this kind, a search with three times the starts found an HSE06 state that was over 0.1 eV lower (4% of a typical gap) at 10 of 195 charges, by up to 0.85 eV, though at none in a Mo or W dichalcogenide.", "definitions": "A defect counts as named while its guests stay near their sites and no other atom leaves its own by most of a bond. Other defects of the same atoms, such as swaps, weren't searched in full. Charge transition levels are thermodynamic, between the lowest shapes and spins found at each charge, and include the weakly screened energy of charging a sheet in vacuum. Of the band gaps, only the screened hybrid's and G₀W₀'s have that energy too, so a level just beyond another method's edge (a negative depth) can be inside a free sheet's gap. The screened hybrid's depths can be a few tenths of an eV too large, as its gap is mostly wider than G₀W₀'s and lacks spin–orbit coupling. A substrate or a dielectric would narrow the gap, and make donors and acceptors shallower. A carrier spreads over the cell if its mean weight on the outer half of the atoms is over 60% of that on all. A charge that is only such a carrier isn't counted, and a method that doesn't hold a charge has no value for its levels. A defect that is positive at mid-gap acts as a donor, and one that is negative as an acceptor, while a neutral one may still be a deep trap. There two charges are given where a level lies within 0.1 eV, and a neutral defect's spread carrier counts as given up. The screening length is 2π times the in-plane polarisability. One-electron levels are Kohn–Sham eigenvalues above that method's valence band, aligned by the far atoms with no charge correction. They're among the ten bands on either side of the last filled one, less those that spread over the cell. Without spin or spin–orbit coupling each holds two electrons. HSE06's solid reservoirs have r²SCAN+rVV10's cells, which are scaled to its own minimum unless they hold layers, chains or molecules. In a limit that is rich in one of the host's elements, the monolayer sets the other's, and no further compound is considered. A method in which the monolayer is unstable against its elements has no such limits. Heights count from the bent sheet, and nearest atoms are in Å from the defect's middle, with z along the normal. Moments are Hirshfeld's. A small v is a vacancy.", "notes": ["The bottom of this sheet's conduction band is a weakly bound state near the vacuum level, so depths from it are less sure.", "K_B(+1) has opposed moments in HSE06, which favours them, so it may be a broken-symmetry stand-in for the true spin state. Its largest moment is 0.7 μB there, and 0.7 in r²SCAN+rVV10.", "K_B(+1) bends or strains the whole cell, so its energy depends on the cell's size.", "K_B(-1) bends or strains the whole cell, so its energy depends on the cell's size.", "K_B(-2) bends or strains the whole cell, so its energy depends on the cell's size.", "At the charge +2, HSE06 didn't hold a further hole at the defect.", "In HSE06 the charge +1 is stable over less than 0.15 eV, which is within the method's error."], "host_values": {"lattice_constants_Å": {"HSE06": [2.495], "r²SCAN+rVV10": [2.499], "rev-vdW-DF2": [2.509]}, "bonds_in_HSE06_Å": {"B–N": [1.44]}, "band_gap_eV": {"HSE06": 5.67, "screened hybrid": 7.72, "r²SCAN+rVV10": 5.21, "rev-vdW-DF2": 4.36, "r²SCAN+rVV10 with spin–orbit coupling": 5.21, "G₀W₀ from r²SCAN, on HSE06's structure": 7.34}, "valence_band_from_the_vacuum_eV": {"HSE06": -6.57, "screened hybrid": -7.85, "r²SCAN+rVV10": -6.04, "rev-vdW-DF2": -5.97, "r²SCAN+rVV10 with spin–orbit coupling": -6.04}, "static_screening_length_in_r²SCAN+rVV10_Å": 8.6, "formation_energy_eV_per_formula_unit": {"HSE06": -2.67, "r²SCAN+rVV10": -2.69, "rev-vdW-DF2": -2.55}}, "formation_energy_when_neutral_eV": {"from bcc K and α-B": {"HSE06": 7.37, "r²SCAN+rVV10": 6.72, "rev-vdW-DF2": 6.66}, "on the two limits": "They are lower bounds, since a guest's own compounds with the host's elements may form first, which can raise them by several eV.", "B-rich, with K from bcc K": {"HSE06": 7.37, "r²SCAN+rVV10": 6.72, "rev-vdW-DF2": 6.66}, "N-rich, with K from bcc K": {"HSE06": 4.7, "r²SCAN+rVV10": 4.03, "rev-vdW-DF2": 4.11}}, "charge_with_the_Fermi_level_at_mid_gap": {"HSE06": "0", "screened hybrid": "0", "r²SCAN+rVV10": "0", "rev-vdW-DF2": "0"}, "charges_stable_within_the_gap": {"HSE06": [1, 0, -1], "screened hybrid": [1, 0, -1, -2]}, "charge_transition_levels": [{"transition": "(+1/0)", "from_the_vacuum_eV": {"HSE06": -6.45, "screened hybrid": -6.42, "r²SCAN+rVV10": -6.42, "r²SCAN+rVV10 with spin–orbit coupling": -6.42}, "above_the_valence_band_eV": {"HSE06": 0.12, "screened hybrid": 1.43, "r²SCAN+rVV10": -0.38, "r²SCAN+rVV10 with spin–orbit coupling": -0.38}, "below_the_conduction_band_eV": {"HSE06": 5.55, "screened hybrid": 6.29, "r²SCAN+rVV10": 5.59, "r²SCAN+rVV10 with spin–orbit coupling": 5.59}}, {"transition": "(0/-1)", "from_the_vacuum_eV": {"HSE06": -3.09, "screened hybrid": -3.05, "r²SCAN+rVV10": -3.04, "rev-vdW-DF2": -3.38, "r²SCAN+rVV10 with spin–orbit coupling": -3.04}, "above_the_valence_band_eV": {"HSE06": 3.48, "screened hybrid": 4.79, "r²SCAN+rVV10": 3.0, "rev-vdW-DF2": 2.59, "r²SCAN+rVV10 with spin–orbit coupling": 3.0}, "below_the_conduction_band_eV": {"HSE06": 2.19, "screened hybrid": 2.93, "r²SCAN+rVV10": 2.21, "rev-vdW-DF2": 1.77, "r²SCAN+rVV10 with spin–orbit coupling": 2.21}}, {"transition": "(-1/-2)", "from_the_vacuum_eV": {"HSE06": -0.87, "screened hybrid": -0.86, "r²SCAN+rVV10": -0.75, "rev-vdW-DF2": -1.02, "r²SCAN+rVV10 with spin–orbit coupling": -0.75}, "above_the_valence_band_eV": {"HSE06": 5.7, "screened hybrid": 6.98, "r²SCAN+rVV10": 5.29, "rev-vdW-DF2": 4.96, "r²SCAN+rVV10 with spin–orbit coupling": 5.29}, "below_the_conduction_band_eV": {"HSE06": -0.03, "screened hybrid": 0.74, "r²SCAN+rVV10": -0.09, "rev-vdW-DF2": -0.59, "r²SCAN+rVV10 with spin–orbit coupling": -0.09}}], "agreement_of_the_methods": "HSE06, r²SCAN+rVV10 and rev-vdW-DF2 agree on the sign of the formation energy from the elements, and span 0.71 eV, or 10% of the largest. HSE06, screened hybrid, r²SCAN+rVV10 and rev-vdW-DF2 agree on its charge at mid-gap. From the vacuum, the 3 functionals' (+1/0) levels span 0.03 eV, or 1% of HSE06's gap. From the vacuum, the 4 functionals' (0/-1) levels span 0.34 eV, or 6% of HSE06's gap. From the vacuum, the 4 functionals' (-1/-2) levels span 0.27 eV, or 5% of HSE06's gap.", "states": [{"charge": 1, "method": "HSE06", "net_spin_μB": 1, "structure": "One K lies 2.51 Å along the normal from a site of B, with 3 N at 2.78 (×2) and 2.80 Å. The sheet bends by 0.6 Å across the cell.", "largest_moments_μB": ["N 0.70", "N 0.70", "N -0.65"], "Bader_charges_e": ["K +0.91"], "one_electron_levels_in_the_gap_eV": {"HSE06": ["1.67: up, empty, 85% on N, 15% on B", "4.78: up, empty, 64% on K, 20% on N, 16% on B", "1.33: down, empty, 85% on N, 14% on B", "2.27: down, empty, 83% on N, 16% on B", "4.79: down, empty, 65% on K, 20% on N, 16% on B"], "r²SCAN+rVV10 with spin–orbit coupling": ["0.46: empty", "0.70: empty", "1.29: empty", "4.61 (×2): empty", "5.02 (×2): empty", "5.12 (×2): empty", "5.16 (×2): empty", "5.20 (×2): empty"]}, "charge_correction_eV": 1.03, "nearest_atoms": ["K 0.01 0.00 3.07", "N 1.37 -0.79 0.76", "N 0.01 1.63 0.82", "N -1.41 -0.83 0.82", "B 2.51 0.02 0.41", "B 1.24 -2.18 0.41", "B -1.27 2.19 0.45", "B -2.53 0.00 0.45", "B 1.27 2.20 0.44", "B -1.27 -2.20 0.44", "N -2.49 1.44 0.36", "N 2.49 1.45 0.32", "N -0.01 -2.88 0.32"], "next_states_found": [{"higher_by_eV": {"HSE06": 0.18}, "net_spin_μB": 3, "structure": "One K lies 2.51 Å along the normal from a site of B, with 3 N at 2.78 Å. The sheet bends by 0.7 Å across the cell."}]}, {"charge": 0, "method": "HSE06", "net_spin_μB": 2, "structure": "One K lies 2.34 Å along the normal from a site of B, with 3 N at 2.68 Å. The sheet bends by 0.5 Å across the cell.", "largest_moments_μB": ["N 0.53", "N 0.53", "N 0.53"], "Bader_charges_e": ["K +0.89"], "one_electron_levels_in_the_gap_eV": {"HSE06": ["5.02: up, empty, 68% on K, 17% on N, 15% on B", "0.34: down, filled, 88% on N, 12% on B", "3.08 (×2): down, empty, 84% on N, 15% on B", "5.01: down, empty, 69% on K, 17% on N, 15% on B"], "r²SCAN+rVV10 with spin–orbit coupling": ["0.22: filled", "2.17 (×2): empty", "4.79 (×2): empty"]}, "nearest_atoms": ["K 0.00 0.00 2.76", "N 0.00 1.53 0.56", "N 1.33 -0.77 0.57", "N -1.33 -0.77 0.57", "B -1.25 2.16 0.34", "B 1.25 2.16 0.34", "B 2.50 0.00 0.34", "B -2.49 0.00 0.34", "B 1.25 -2.16 0.35", "B -1.25 -2.16 0.35", "N -2.50 1.44 0.30", "N 2.50 1.44 0.30", "N 0.00 -2.89 0.31"], "next_states_found": [{"higher_by_eV": {"HSE06": 0.3}, "net_spin_μB": 0, "structure": "One K lies 2.34 Å along the normal and 0.24 Å sideways from a site of B, with 3 N at 2.65 (×2) and 2.72 Å and 2 B at 3.37 Å. The sheet bends by 0.5 Å across the cell. Its moments are opposed (a broken-symmetry state), so this isn't a true gap between multiplets."}, {"higher_by_eV": {"HSE06": 1.38}, "net_spin_μB": 0, "structure": "One K lies 2.34 Å along the normal from a site of B, with 3 N at 2.60 (×2) and 2.76 Å and 2 B at 3.41 Å. The sheet bends by 0.6 Å across the cell."}]}, {"charge": -1, "method": "HSE06", "net_spin_μB": 1, "structure": "One K lies 2.23 Å along the normal and 0.30 Å sideways from a site of B, with 3 N at 2.48 and 2.64 (×2) Å and 6 B at 3.33 (×2), 3.35 (×2) and 3.41 (×2) Å. The sheet bends by 0.8 Å across the cell.", "largest_moments_μB": ["N 0.40", "N 0.40"], "Bader_charges_e": ["K +0.85"], "one_electron_levels_in_the_gap_eV": {"HSE06": ["0.10: up, filled, 82% on N, 18% on B", "0.60 (×2): up, filled, 84% on N, 15% on B", "0.92: up, filled, 81% on N, 16% on B", "1.11: up, filled, 86% on N, 13% on B", "2.13: up, filled, 82% on N, 16% on B", "5.18: up, empty, 60% on K, 21% on N, 19% on B", "0.15: down, filled, 82% on N, 18% on B", "0.58: down, filled, 82% on N, 14% on B", "0.77: down, filled, 81% on N, 18% on B", "0.80: down, filled, 79% on N, 18% on B", "1.11: down, filled, 85% on N, 14% on B", "2.39: down, filled, 82% on N, 16% on B", "4.07: down, empty, 84% on N, 15% on B", "5.18: down, empty, 61% on K, 20% on N, 19% on B"], "r²SCAN+rVV10 with spin–orbit coupling": ["0.07 (×2): filled", "0.14: filled", "0.18: filled", "0.61 (×3): filled", "0.76: filled", "0.83: filled", "0.96: filled", "1.04: filled", "1.31: filled", "2.25: filled", "2.43: filled", "3.14: empty", "4.85 (×2): empty"]}, "charge_correction_eV": 0.8, "nearest_atoms": ["K 0.00 -0.15 2.73", "N 1.27 -0.65 0.46", "N -1.27 -0.65 0.47", "N 0.00 1.81 1.22", "B 2.42 0.16 0.46", "B -2.43 0.16 0.46", "B 1.24 -2.02 0.24", "B -1.24 -2.02 0.24", "B -1.19 2.37 0.76", "B 1.18 2.37 0.76", "N 0.00 -2.77 0.16", "N 2.46 1.61 0.60", "N -2.47 1.61 0.60"]}, {"charge": -2, "method": "HSE06", "net_spin_μB": 0, "structure": "One K lies 2.13 Å along the normal from a site of B, with 3 N at 2.48 Å and 6 B at 3.36 Å. The sheet bends by 1.2 Å across the cell.", "Bader_charges_e": ["K +0.81"], "one_electron_levels_in_the_gap_eV": {"HSE06": ["0.16: filled, 82% on N, 18% on B", "0.47: filled, 83% on N, 17% on B", "0.56 (×2): filled, 80% on N, 20% on B", "1.63 (×2): filled, 77% on N, 18% on B", "1.65: filled, 75% on N, 22% on B", "2.11: filled, 83% on N, 16% on B", "3.24 (×2): filled, 82% on N, 16% on B", "5.19: empty, 75% on K, 13% on N, 12% on B"], "r²SCAN+rVV10 with spin–orbit coupling": ["0.19 (×2): filled", "0.48 (×2): filled", "0.57 (×4): filled", "1.64 (×4): filled", "1.77 (×2): filled", "2.11 (×2): filled", "3.36 (×4): filled"]}, "charge_correction_eV": 3.45, "nearest_atoms": ["K 0.00 0.00 3.13", "N -1.45 -0.84 1.31", "N 0.00 1.67 1.31", "N 1.45 -0.84 1.31", "B -2.50 -0.05 0.89", "B -1.30 -2.14 0.89", "B -1.21 2.20 0.89", "B 1.30 -2.14 0.89", "B 2.50 -0.05 0.89", "B 1.21 2.20 0.89"]}], "lowest_neutral_shapes_of_the_search": [{"method": "r²SCAN+rVV10, roughly, in the small cell", "above_the_lowest_eV": 0.0, "net_spin_μB": 2, "structure": "One K lies 2.29 Å along the normal and 0.07 Å sideways from a site of B, with 3 N at 2.66 Å and 3 B at 3.39 and 3.42 (×2) Å. The sheet bends by 0.2 Å across the cell."}, {"method": "r²SCAN+rVV10, roughly, in the small cell", "above_the_lowest_eV": 2.09, "net_spin_μB": 0, "structure": "One B lies 1.15 Å sideways from a site of B, with 3 N at 1.43, 1.45 and 1.55 Å, 1 B at 1.87 Å and 1 K at 2.98 Å. From it, that site's other neighbours are 1 N at 2.51 Å. One K lies 2.39 Å along the normal and 0.29 Å sideways from a site of B, with 3 N at 2.49, 2.90 and 3.07 Å and 4 B at 2.98, 3.33, 3.36 and 3.42 Å. Those two sites are 2.50 Å apart. Of the host's atoms, these have drawn together: N–N from 2.50 to 1.57 Å. The sheet bends by 0.6 Å across the cell."}], "run_times": ["r²SCAN+rVV10 single point in our DFT code (50 atoms): 9 s on 4 vCPUs (AMD EPYC).", "r²SCAN+rVV10 rough relaxations of the search, up to eight in turn, in our DFT code, 18 runs (50 atoms): 56 to 3,843 s each on 4 vCPUs (AMD EPYC 9755).", "relaxations with a learned potential, and not DFT (50 atoms): 8 s on one shared H100.", "r²SCAN+rVV10 single point in our DFT code, 6 runs (162 atoms): 28 to 148 s each on 16 vCPUs (AMD EPYC, AMD EPYC 9755, Intel Xeon 6975P-C).", "r²SCAN+rVV10 relaxation in our DFT code, 9 runs (162 atoms): 198 to 1,406 s each on 16 vCPUs (AMD EPYC 9755, Intel Xeon 6975P-C, Intel Xeon Platinum 8259CL).", "HSE06 single point in our DFT code (162 atoms): 16 s on one H200.", "HSE06 relaxation in our DFT code, 19 runs (162 atoms): 16 to 49 s each on one H100.", "HSE06 search for a lower electronic state in our DFT code, 5 runs (162 atoms): 29 to 108 s each on one H100.", "r²SCAN+rVV10 search for a lower electronic state in our DFT code, 5 runs (162 atoms): 261 to 1,536 s each on 16 vCPUs (AMD EPYC 9755).", "screened hybrid single point in our DFT code (162 atoms): 33 s on one H200.", "screened hybrid single point with a search for a lower electronic state in our DFT code, 4 runs (162 atoms): 72 to 99 s each on one H100.", "rev-vdW-DF2 single point in our DFT code (162 atoms): 27 s on 16 vCPUs (AMD EPYC).", "rev-vdW-DF2 relaxation with a search for a lower electronic state in our DFT code, 4 runs (162 atoms): 241 to 583 s each on 16 vCPUs (AMD EPYC 9755).", "r²SCAN+rVV10 spin–orbit single point in our DFT code (162 atoms): 14 s on one H200.", "r²SCAN+rVV10 spin–orbit single point with a search for a lower electronic state in our DFT code, 4 runs (162 atoms): 13 to 23 s each on one H100."]}